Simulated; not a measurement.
{"subject": "A step of wet etching: the Nb–N bond of NbO(OH)₂–NHNbO(OH)₂, attacked in water by HCl, with 3 further water molecules", "context": "The cluster is a free molecule that stands for one site of the oxidised surface of a nitride of Nb, with no lattice to hold it. A metal starts with at most four neighbours here, fewer than it has in many solids, and so may react far more easily than its film. Its levels include its uptake of water, which is taken to be fast, so they aren't like for like with a nonmetal's. It can take up only the case's own few waters, which it shares with any second metal, so it may still have too few. The etchant is met in hydrochloric acid and the SC-2 clean. Clusters and etchants are crossed systematically, so this needn't be a workable etch, and one step's rate isn't a film's etch rate.", "cluster_smiles": "[O]=[Nb]([OH])([OH])[NH:2][Nb:1](=[O])([OH])[OH]", "etchant_smiles": "[ClH:3]", "numbered_atoms": "1 is the centre, 2 leaves it, and 3 or an atom like it attacks. Protons on N, O, S and halogens are free to move, so the names are of the starting forms.", "total_charge": 0, "method": {"search": "A learned potential (OrbMol-v2), with a correction for the solvent that we fitted to DFT, searched at random for the complexes, intermediates and saddles, with protons passing directly or by way of the other molecules. It kept only paths on which the named etchant breaks the named bond, though a water may bind the centre too, and which leave the cluster's other bonds whole. So an attack by another of the molecules, on another bond or on a capping group may be faster. It also left out structures with a further bridge to a metal, which can be much lower. Most of that search ran on a quicker network that we taught to copy the potential, which then refined the lowest. A second search tried more of the waters on each metal, and other ways of sharing them and their protons, at the minima and saddles of the likelier paths, and a third did so again at those that then seemed to decide the barrier. DFT converged those that seemed clearly lower, and ωB97M-V chose among them. B3LYP-D4 binds each of a metal's ligands about 10 kJ/mol more weakly than ωB97M-V. That, and its liking for H₃O⁺, were then allowed for in choosing those forms, the paths and the side wells. All structures are closed shells, so no path by way of radicals, or of the solid's own electrons and holes, was searched.", "structures_and_vibrations": "B3LYP-D4 in PySCF, in a C-PCM continuum of water with SMD's radii (but at least 2 Å for metals), then converged the lowest candidates, followed each saddle downhill to both its ends by relaxations in short steps, and gave the vibrations, by differences of its forces. Its basis is def2-SVP on H to F, and def2-TZVP on heavier atoms without the main groups' f functions, with diffuse functions on N, chalcogens and halogens. Every structure, vibration and energy here is from DFT or beyond. ", "energies": "Final energies are single points by PySCF, in the def2-TZVPD basis with density fitting, in SMD's continuum of water at 25 °C, with SMD18's radii for Br and I and at least 2 Å for each metal. Elements past Kr have def2's scalar-relativistic core potentials, and there is no other relativity, no spin–orbit coupling and no counterpoise correction. The second continuum is C-PCM, with 1.2 times the van der Waals radii (1.32 Å for H, and at least 2.4 Å for metals) and no surface tensions. The values in a vacuum are on the same structures. There most ions with two or more negative charges don't bind their last electrons, which only the basis holds in. CCSD(T) is a composite estimate of its basis limit in a vacuum, with ωB97M-V's solvation energy added: Hartree–Fock in quadruple zeta, MP2's correlation extrapolated from triple and quadruple zeta (both by PySCF), and Psi4's DLPNO-CCSD(T) less its local MP2 in triple zeta, with its normal cut-offs, but for a tight one on pairs and looser ones on triples. The bases are jun-cc-pV(n+d)Z for H, B to F and Al to Cl, cc-pwCVnZ for the d block, and aug-cc-pwCVnZ less its highest diffuse shell for the heavier p block, with core potentials from Cu on. The d block's outer cores and the heavier p block's d shells are correlated, and other cores are frozen. On 14 small reactions of ours, the local approximation was 0.014 eV (0.6% of their mean size) from canonical CCSD(T) on average, and at most 0.04 eV (3%), and bound every complex a little too weakly.", "charges_and_bond_orders": "Charges, Wiberg's bond orders (both in intrinsic atomic orbitals) and frontier levels are ωB97M-V's in SMD. Atoms are numbered by their lines in that point's own structure, and angles are in degrees.", "free_energies": "A free energy adds to each method's energy the zero-point and thermal terms of a rigid rotor and harmonic oscillator, with Grimme's free-rotor entropy for soft modes, at 1 mol/L. Each state is the lowest arrangement that was found for it, with no symmetry number or entropy of conformers, so values are for one bond. Changes of conformer and of hydrogen bonds, the moves of protons away from an intermediate's centre or within the reactants' and products' complexes, and a metal's uptake of water are all taken to be fast.", "barriers_and_rates": "The barrier is the largest rise in free energy along the path, from the separate reactants, their complex, or any intermediate that is reached before that rise's top. B3LYP-D4, with estimated thermal terms, judges which minima off the path are so reached. But where such a minimum seemed deep enough to raise the barrier, and its way in lay within about 30 kJ/mol of that top, ωB97M-V at 25 °C settles it for all methods. Every method's barrier is along the path that is lowest by ωB97M-V, which needn't be its own lowest. Rates are Eyring's, with no tunnelling or recrossing. The continuum is that of pure water at 25 °C at every temperature, which is a rough stand-in for a hot or concentrated bath, and its own entropy is counted in the energy. Bringing molecules together costs a gas's entropy here, so a barrier from the separate reactants probably grows too fast with temperature, by roughly 15 kJ/mol in 100 K, and these rates give no reliable activation energy."}, "known_errors": "These calculations missed their check against measurements, in every method. On 31 measured rates of molecules in water, ωB97M-V's barriers are 13 kJ/mol (17%) off on average, which is over a hundredfold in rate. It orders 49 of 53 clearly different pairs of molecules' rates rightly, but its differences are about as far off as the measured ones are large. Against 19 etch rates of Si, Ge and their compounds, each taken as one site's barrier, it's 27 kJ/mol (30%) off, and orders only 16 of 21 clear pairs rightly, so it doesn't predict selectivities. Its 22 activation energies are 30 kJ/mol (51%) too low on average. No molecule tested an oxidation, fluoride's attack on Si, or any bond of Si or Ge but Si–O, and nothing tested HfO₂, ZrO₂, a low-k film or any III–V compound but AlN. For metals, ωB97M-V's barriers are 15 kJ/mol (29%) too low on average for eight exchanges on dissolved Al and Ga. Against nine etch rates of metals' oxides they are 44 (54%) too low, and order only 8 of 14 clear pairs rightly. In our own tests, three new searches in place of the one, with an earlier and less thorough way of following them up, moved 102 barriers by 4 kJ/mol (6%) on average, 13 of them by over 10, and by at most 26. Converging and vibrating the structures again in a triple-zeta basis on every atom moved 21 smaller cases' barriers by 1.2 kJ/mol (1.4%) on average, and by at most 4. The forces leave out the grid's response. Adding it, on a finer grid, moved 34 structures' free energies by 0.3 kJ/mol on average (0.4% of a typical barrier), and by at most 3.", "separate_reactants": {"about": "The zero of every level is the cluster alone at 1 mol/L, and the etchant together with its waters at 1 mol/L, each in the continuum. That leaves out the coming together of Cl⁻ and H₃O⁺ from a dilute bath, whose free energy is +22 kJ/mol by ωB97M-V at 1 mol/L, from three waters round each. Its metal has taken up no more water there, so the other levels include any that it then binds.", "cluster": {"centre": "Nb6", "centre's_charge": 1.85, "centre's_neighbours": [{"atoms": "Nb6–N5", "group": "NH(Nb), which leaves", "length_ang": 2.009, "bond_order": 0.88, "charge": -1.02, "hydrogen_bonds_accepted": 0}, {"atoms": "Nb6–O7", "group": "OH", "length_ang": 1.924, "bond_order": 0.88, "charge": -0.82, "hydrogen_bonds_accepted": 0, "angle_from_the_leaving_atom": 110}, {"atoms": "Nb6–O8", "group": "O", "length_ang": 1.729, "bond_order": 1.83, "charge": -0.71, "hydrogen_bonds_accepted": 0, "angle_from_the_leaving_atom": 107}, {"atoms": "Nb6–O9", "group": "OH", "length_ang": 1.924, "bond_order": 0.88, "charge": -0.82, "hydrogen_bonds_accepted": 0, "angle_from_the_leaving_atom": 109}], "highest_filled_eV": -10.074, "lowest_empty_eV": 0.548}, "etchant_with_its_waters": {"molecules": "Cl⁻ + H₃O⁺ + 2 H₂O", "highest_filled_eV": -9.665}}, "mechanism": "binding first: the metal takes a new group, beside its waters or in place of one, and the bond breaks afterwards", "lowest_path_found": [{"point": "the reactants' complex", "molecules": "Nb₂H₁₂NO₉⁺ + Cl⁻", "free_energy_at_25_C_kJ_per_mol": {"ωB97M-V": -93.8, "PBE0-D3(BJ)": -71.0, "r²SCAN-D4": -82.2, "LC-ωPBE-D3(BJ)": -95.7, "ωB97M-V in C-PCM": -107.7}, "energy_without_thermal_terms_by_ωB97M-V_kJ_per_mol": -173.7, "centre": "Nb6", "centre's_charge": 1.82, "centre's_neighbours": [{"atoms": "Nb6–N5", "group": "NH₂(Nb), which leaves", "length_ang": 2.254, "bond_order": 0.42, "charge": -0.97, "hydrogen_bonds_accepted": 0}, {"atoms": "Nb6–O7", "group": "O", "length_ang": 1.723, "bond_order": 1.92, "charge": -0.63, "hydrogen_bonds_accepted": 0, "angle_from_the_leaving_atom": 97}, {"atoms": "Nb6–O8", "group": "OH", "length_ang": 1.942, "bond_order": 0.89, "charge": -0.8, "hydrogen_bonds_accepted": 0, "angle_from_the_leaving_atom": 157}, {"atoms": "Nb6–O9", "group": "OH₂", "length_ang": 2.431, "bond_order": 0.18, "charge": -0.75, "hydrogen_bonds_accepted": 0, "angle_from_the_leaving_atom": 84}, {"atoms": "Nb6–O11", "group": "OH₂", "length_ang": 2.237, "bond_order": 0.32, "charge": -0.71, "hydrogen_bonds_accepted": 0, "angle_from_the_leaving_atom": 76}, {"atoms": "Nb6–O13", "group": "OH", "length_ang": 1.959, "bond_order": 0.79, "charge": -0.79, "hydrogen_bonds_accepted": 1, "angle_from_the_leaving_atom": 87}]}, {"point": "saddle 1", "what": "Between the two ends of its descents, Nb6–Cl10 forms.", "unstable_mode_per_cm": "119i", "that_mode_mostly_changes": ["Nb6–Cl10"], "free_energy_at_25_C_kJ_per_mol": {"ωB97M-V": -62.9, "PBE0-D3(BJ)": -39.6, "r²SCAN-D4": -49.2, "LC-ωPBE-D3(BJ)": -64.6, "ωB97M-V in C-PCM": -80.2}, "energy_without_thermal_terms_by_ωB97M-V_kJ_per_mol": -131.3, "centre": "Nb6", "centre's_charge": 1.84, "centre's_neighbours": [{"atoms": "Nb6–N5", "group": "NH₂(Nb), which leaves", "length_ang": 2.146, "bond_order": 0.56, "charge": -0.96, "hydrogen_bonds_accepted": 0}, {"atoms": "Nb6–O7", "group": "O", "length_ang": 1.72, "bond_order": 1.87, "charge": -0.66, "hydrogen_bonds_accepted": 0, "angle_from_the_leaving_atom": 114}, {"atoms": "Nb6–O8", "group": "OH", "length_ang": 1.905, "bond_order": 0.95, "charge": -0.78, "hydrogen_bonds_accepted": 0, "angle_from_the_leaving_atom": 116}, {"atoms": "Nb6–O9", "group": "OH", "length_ang": 1.897, "bond_order": 0.98, "charge": -0.76, "hydrogen_bonds_accepted": 0, "angle_from_the_leaving_atom": 100}, {"atoms": "Nb6–Cl10", "group": "Cl", "length_ang": 3.283, "bond_order": 0.14, "charge": -0.73, "hydrogen_bonds_accepted": 2, "angle_from_the_leaving_atom": 71}], "other_imaginary_modes_counted_as_real_per_cm": ["21i"]}, {"point": "intermediate 1", "what": "an intermediate with the bond whole, and a new group other than water on the metal", "molecules": "Nb₂H₁₂NO₉Cl", "free_energy_at_25_C_kJ_per_mol": {"ωB97M-V": -104.6, "PBE0-D3(BJ)": -75.2, "r²SCAN-D4": -92.0, "LC-ωPBE-D3(BJ)": -106.9, "ωB97M-V in C-PCM": -134.5}, "energy_without_thermal_terms_by_ωB97M-V_kJ_per_mol": -181.9, "centre": "Nb6", "centre's_charge": 1.7, "centre's_neighbours": [{"atoms": "Nb6–N5", "group": "NH₂(Nb), which leaves", "length_ang": 2.244, "bond_order": 0.43, "charge": -0.95, "hydrogen_bonds_accepted": 0}, {"atoms": "Nb6–O7", "group": "OH", "length_ang": 2.015, "bond_order": 0.66, "charge": -0.82, "hydrogen_bonds_accepted": 1, "angle_from_the_leaving_atom": 82}, {"atoms": "Nb6–O8", "group": "OH", "length_ang": 1.944, "bond_order": 0.88, "charge": -0.8, "hydrogen_bonds_accepted": 0, "angle_from_the_leaving_atom": 85}, {"atoms": "Nb6–O9", "group": "O", "length_ang": 1.731, "bond_order": 1.86, "charge": -0.66, "hydrogen_bonds_accepted": 0, "angle_from_the_leaving_atom": 95}, {"atoms": "Nb6–Cl10", "group": "Cl", "length_ang": 2.474, "bond_order": 0.61, "charge": -0.56, "hydrogen_bonds_accepted": 0, "angle_from_the_leaving_atom": 168}, {"atoms": "Nb6–O13", "group": "OH₂", "length_ang": 2.442, "bond_order": 0.18, "charge": -0.76, "hydrogen_bonds_accepted": 0, "angle_from_the_leaving_atom": 89}]}, {"point": "saddle 2", "what": "Between the two ends of its descents, Nb6–N5 breaks and H14 moves from O8 to O3.", "unstable_mode_per_cm": "47i", "that_mode_mostly_changes": ["N5–Nb6"], "free_energy_at_25_C_kJ_per_mol": {"ωB97M-V": -72.1, "PBE0-D3(BJ)": -44.1, "r²SCAN-D4": -59.5, "LC-ωPBE-D3(BJ)": -71.9, "ωB97M-V in C-PCM": -103.0}, "energy_without_thermal_terms_by_ωB97M-V_kJ_per_mol": -140.0, "centre": "Nb6", "centre's_charge": 1.75, "centre's_neighbours": [{"atoms": "Nb6–N5", "group": "NH₂(Nb), which leaves", "length_ang": 3.091, "bond_order": 0.06, "charge": -0.9, "hydrogen_bonds_accepted": 0}, {"atoms": "Nb6–O7", "group": "O", "length_ang": 1.724, "bond_order": 1.87, "charge": -0.66, "hydrogen_bonds_accepted": 0, "angle_from_the_leaving_atom": 175}, {"atoms": "Nb6–O8", "group": "OH", "length_ang": 2.059, "bond_order": 0.56, "charge": -0.84, "hydrogen_bonds_accepted": 1, "angle_from_the_leaving_atom": 79}, {"atoms": "Nb6–O9", "group": "OH", "length_ang": 1.976, "bond_order": 0.73, "charge": -0.81, "hydrogen_bonds_accepted": 1, "angle_from_the_leaving_atom": 79}, {"atoms": "Nb6–Cl10", "group": "Cl", "length_ang": 2.518, "bond_order": 0.55, "charge": -0.6, "hydrogen_bonds_accepted": 0, "angle_from_the_leaving_atom": 79}, {"atoms": "Nb6–O12", "group": "OH", "length_ang": 1.952, "bond_order": 0.83, "charge": -0.84, "hydrogen_bonds_accepted": 0, "angle_from_the_leaving_atom": 69}], "other_changing_bonds": [{"atoms": "O3–H14", "length_ang": 1.054, "bond_order": 0.59}, {"atoms": "O8–H14", "length_ang": 1.438, "bond_order": 0.23}]}, {"point": "the products' complex", "molecules": "NbH₉NO₅⁺ + NbH₃O₄Cl⁻", "free_energy_at_25_C_kJ_per_mol": {"ωB97M-V": -144.2, "PBE0-D3(BJ)": -121.9, "r²SCAN-D4": -139.8, "LC-ωPBE-D3(BJ)": -148.2, "ωB97M-V in C-PCM": -174.8}, "energy_without_thermal_terms_by_ωB97M-V_kJ_per_mol": -218.6, "centre": "Nb6", "centre's_charge": 1.78, "centre's_neighbours": [{"atoms": "Nb6–N5", "group": "NH₃(Nb), which leaves", "length_ang": 6.097, "bond_order": 0, "charge": -0.79, "hydrogen_bonds_accepted": 0}, {"atoms": "Nb6–O7", "group": "O", "length_ang": 1.741, "bond_order": 1.73, "charge": -0.7, "hydrogen_bonds_accepted": 1}, {"atoms": "Nb6–O8", "group": "OH", "length_ang": 2.029, "bond_order": 0.6, "charge": -0.83, "hydrogen_bonds_accepted": 1}, {"atoms": "Nb6–O9", "group": "OH", "length_ang": 1.944, "bond_order": 0.87, "charge": -0.81, "hydrogen_bonds_accepted": 0}, {"atoms": "Nb6–Cl10", "group": "Cl", "length_ang": 2.467, "bond_order": 0.62, "charge": -0.56, "hydrogen_bonds_accepted": 0}, {"atoms": "Nb6–O12", "group": "OH", "length_ang": 1.974, "bond_order": 0.75, "charge": -0.8, "hydrogen_bonds_accepted": 1}]}], "barrier": {"at_25_C_kJ_per_mol": {"ωB97M-V": 32.4, "PBE0-D3(BJ)": 31.4, "r²SCAN-D4": 33.0, "LC-ωPBE-D3(BJ)": 35.1, "ωB97M-V in C-PCM": 31.5}, "range_over_the_methods_kJ_per_mol": 3.7, "that_range_as_percent_of_ωB97M-V's_barrier": 11, "by_ωB97M-V_it_runs": "from intermediate 1 to saddle 2", "its_parts_by_ωB97M-V_kJ_per_mol": {"energy_in_a_vacuum": 2.0, "the_continuum": 39.9, "zero_point_energy": -8.6, "thermal_enthalpy": 0.0, "minus_T_times_entropy": -0.8}, "the_same_rise_by_the_structures'_B3LYP-D4_kJ_per_mol": 29.9}, "rates": [{"celsius": 25, "barrier_by_ωB97M-V_kJ_per_mol": 32.4, "log10_of_the_rate_per_second_with_1_mol_per_L_of_etchant_with_its_parts_together": {"ωB97M-V": 7.1, "PBE0-D3(BJ)": 7.3, "r²SCAN-D4": 7.0, "LC-ωPBE-D3(BJ)": 6.6, "ωB97M-V in C-PCM": 7.3}}, {"celsius": 80, "barrier_by_ωB97M-V_kJ_per_mol": 32.4, "log10_of_the_rate_per_second_with_1_mol_per_L_of_etchant_with_its_parts_together": {"ωB97M-V": 8.1, "PBE0-D3(BJ)": 8.3, "r²SCAN-D4": 8.1, "LC-ωPBE-D3(BJ)": 7.7, "ωB97M-V in C-PCM": 8.2}}], "net_reaction": {"about": "That bond's reaction with the neutral reagent, between separate molecules in the continuum with no explicit water, each at 1 mol/L but for water, which is pure. The form of [NH2][Nb](=[O])([OH])[OH] that is used has NH₃(Nb) and O(Nb) in place of the named form's NH₂(Nb) and OH(Nb), since none was found that is clearly lower by ωB97M-V. Against eight measured equilibria, ωB97M-V's net reactions are 28 kJ/mol (109%) too favourable for the four in which HF replaces a borate's OH, and 6 (47%) off on average for the rest.", "smiles": "Cl + [O]=[Nb]([OH])([OH])[NH][Nb](=[O])([OH])[OH] >> [NH2][Nb](=[O])([OH])[OH] + [O]=[Nb]([OH])([OH])[Cl]", "free_energy_at_25_C_kJ_per_mol": {"ωB97M-V": -83.3, "PBE0-D3(BJ)": -86.2, "r²SCAN-D4": -89.8, "LC-ωPBE-D3(BJ)": -85.0, "CCSD(T)": -98.7, "ωB97M-V in C-PCM": -72.0}, "energy_without_thermal_terms_by_ωB97M-V_kJ_per_mol": -88.9}, "starts_in_the_search": 11155, "series": ["MO(OH)₂–NHMO(OH)₂, in which what changes is the element M", "NbO(OH)₂–NHNbO(OH)₂ with each etchant"], "structures_ang": {"the separate cluster": ["O 1.255 1.457 -1.244", "Nb 1.661 0.657 0.233", "O 3.178 -0.503 0.009", "O 2.022 1.914 1.643", "N 0.037 -0.434 0.694", "Nb -1.752 -0.740 -0.168", "O -1.504 -1.482 -1.926", "O -2.615 -1.841 0.848", "O -2.686 0.937 -0.311", "H 3.634 -0.669 -0.832", "H 1.944 2.879 1.566", "H 0.176 -0.955 1.574", "H -1.819 -2.357 -2.205", "H -3.532 1.138 0.121"], "the reactants' complex": ["O 2.651 2.140 -1.650", "Nb 1.245 1.207 -1.277", "O -0.423 1.881 -1.999", "O 1.460 -0.344 -2.365", "N 1.405 -0.037 0.495", "Nb -0.399 -0.781 1.623", "O 0.432 -1.331 3.028", "O -2.093 -1.691 1.895", "O -1.597 -0.222 -0.418", "Cl -0.838 -2.437 -2.498", "O 0.193 -2.531 0.361", "O 0.749 2.559 0.466", "O -0.790 1.092 2.043", "H -0.551 2.784 -2.328", "H -1.494 -0.880 -1.147", "H 1.967 -0.858 0.250", "H 0.758 -1.041 -2.439", "H -1.553 0.651 -0.854", "H 1.950 0.465 1.206", "H 0.083 2.155 1.091", "H -0.044 -3.389 0.752", "H 0.406 3.431 0.212", "H -2.760 -1.664 1.190", "H -0.635 1.405 2.950", "H -0.124 -2.564 -0.587"], "saddle 1": ["O 0.710 -2.739 -1.360", "Nb 0.070 -1.849 -0.023", "O -0.993 -3.205 0.872", "O 1.610 -1.708 1.132", "N 0.494 0.209 -0.864", "Nb 1.998 1.485 -0.018", "O 2.075 1.436 1.699", "O 2.045 3.269 -0.684", "O 3.560 0.653 -0.699", "Cl -0.971 2.581 0.856", "O -1.843 -1.318 -1.056", "O -0.955 -0.423 1.621", "O -3.086 0.976 -0.812", "H -1.640 -2.969 1.557", "H 2.492 -1.983 0.839", "H 0.761 0.042 -1.844", "H 1.954 4.080 -0.156", "H 4.216 0.162 -0.174", "H -0.374 0.754 -0.910", "H -2.485 1.583 -0.317", "H -2.518 -2.013 -1.008", "H -0.596 -0.543 2.514", "H -0.977 0.556 1.474", "H -3.220 1.400 -1.674", "H -2.328 -0.436 -0.962"], "intermediate 1": ["O 0.186 -3.134 1.151", "Nb 0.724 -1.318 0.712", "O -1.310 -1.245 -0.137", "O 2.652 -1.389 0.726", "N 0.725 0.429 -0.623", "Nb -0.415 2.349 -0.401", "O -1.961 1.136 -0.845", "O 1.079 2.890 0.720", "O 0.051 2.975 -1.947", "Cl -1.912 4.220 0.215", "O 0.438 -0.504 2.227", "O 1.064 -2.421 -1.458", "O -1.180 1.607 1.796", "H -2.002 -1.745 0.323", "H 3.174 -1.784 0.010", "H 1.708 0.714 -0.679", "H 1.231 2.544 1.613", "H -1.683 -0.339 -0.409", "H 0.493 0.100 -1.566", "H -2.106 1.322 1.823", "H 1.680 -2.005 -2.082", "H 0.252 -2.579 -1.967", "H -2.243 1.151 -1.773", "H -0.652 0.828 2.098", "H 0.007 -3.804 0.473"], "saddle 2": ["O -1.761 1.038 -2.246", "Nb -0.185 0.760 -1.591", "O -0.508 -1.341 -1.173", "O 1.854 0.082 -0.611", "N -0.544 1.422 0.251", "Nb -0.514 -0.605 2.583", "O -0.508 -1.613 3.981", "O -1.434 -1.710 1.109", "O 1.165 -1.087 1.660", "Cl -2.854 0.301 2.793", "O 0.947 2.147 -2.345", "O 0.127 1.143 3.166", "O 0.677 -0.412 -3.394", "H -0.912 -1.534 -0.219", "H 1.700 -0.372 0.268", "H -1.438 1.810 0.550", "H -2.402 -1.682 1.075", "H 1.615 -1.919 1.873", "H 0.199 1.738 0.876", "H 0.162 -1.152 -3.755", "H 0.266 1.319 4.110", "H 2.525 0.766 -0.461", "H 0.957 0.125 -4.154", "H 0.242 -1.945 -1.291", "H 0.623 2.722 -3.055"], "the products' complex": ["O 0.175 -3.499 0.048", "Nb -0.872 -1.870 0.118", "O -1.304 0.159 0.831", "O -2.503 -2.459 0.099", "N -0.752 -2.052 2.407", "Nb 1.043 2.265 -1.508", "O 1.125 0.826 -2.484", "O -0.757 2.205 -0.572", "O 0.262 3.588 -2.698", "Cl 3.226 3.374 -1.807", "O -0.666 -1.131 -1.639", "O 1.695 1.628 0.244", "O 1.272 -0.979 0.602", "H -2.100 0.329 1.357", "H -0.244 -4.368 0.155", "H -0.838 -3.027 2.709", "H -1.509 2.520 -1.096", "H 0.029 4.492 -2.433", "H -1.483 -1.527 2.896", "H 1.694 2.171 1.048", "H 0.026 -0.498 -1.940", "H 2.006 -1.428 0.156", "H 1.439 -0.002 0.496", "H 0.146 -1.709 2.757", "H -1.111 0.992 0.255"]}, "run_times": ["search by a learned potential (OrbMol-v2) plus a model of solvation (25 atoms): 594 s on 32 vCPUs (AMD EPYC).", "convergence of saddles, with the descents to their ends, by B3LYP-D4 in C-PCM water, in PySCF, 5 runs (25 atoms): 478 to 1,616 s each on 16 vCPUs (AMD EPYC, Intel Xeon).", "relaxation of the lowest candidates by B3LYP-D4 in C-PCM water, in PySCF, 6 runs (25 atoms): 201 to 886 s each on 16 vCPUs (AMD EPYC, Intel Xeon).", "search by a learned potential (OrbMol-v2) plus a model of solvation, 8 runs (9 to 25 atoms): 18 to 1,686 s each on 16 vCPUs (AMD EPYC, Intel Xeon).", "vibrations by B3LYP-D4 in C-PCM water, in PySCF, 7 runs (25 atoms): 576 to 1,226 s each on 32 vCPUs (AMD EPYC, Intel Xeon).", "def2-TZVPD single points in PySCF, in four functionals in SMD water, and in ωB97M-V also in C-PCM and a vacuum, 9 runs (25 atoms): 770 to 1,136 s each on 8 vCPUs (AMD EPYC, Intel Xeon).", "relaxation of the lowest candidates by B3LYP-D4 in C-PCM water, in PySCF (14 atoms): 375 s on 8 vCPUs (Intel Xeon).", "vibrations by B3LYP-D4 in C-PCM water, in PySCF (14 atoms): 229 s on 16 vCPUs (AMD EPYC).", "relaxation of the lowest candidates by B3LYP-D4 in C-PCM water, in PySCF, 5 runs (2 to 11 atoms): 16 to 324 s each on 4 vCPUs (AMD EPYC, Intel Xeon).", "vibrations by B3LYP-D4 in C-PCM water, in PySCF, 5 runs (2 to 11 atoms): 7 to 170 s each on 4 vCPUs (AMD EPYC).", "search by a learned potential (OrbMol-v2) plus a model of solvation, 3 runs (2 to 9 atoms): 9 to 140 s each on 4 vCPUs (AMD EPYC).", "def2-TZVPD single points in PySCF, in four functionals in SMD water, and in ωB97M-V also in C-PCM and a vacuum, 6 runs (2 to 14 atoms): 9 to 562 s each on 4 vCPUs (AMD EPYC)."]}